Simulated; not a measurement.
{"formula": "Au7In2SnSb2", "space_group": "C2/m", "property": "orbital make-up of the electronic states", "method": {"name": "r²SCAN, with Löwdin's projections of the states", "program": "our DFT code", "known_error": "In our tests on 61 crystals, our DFT code and VASP agreed within 0.05 eV on a centre and 1 point on a share nine times in ten, but another choice of orbitals often changes a share by 10 to 60% of itself, and typically moves a centre by 0.1 eV, or by 0.3 for an early metal's d and 0.7 for a metal's p."}, "notes": ["Our DFT code projects the states on free atoms' orbitals, made orthogonal by Löwdin's method, and our own script averages over energy, so counts and shares are approximate.", "A shell's centre is the mean energy of the middle 80% of its filled states, over all its element's atoms, and its marks are the means around their 10% and 90% points. Its count includes its share of the bonds, so a formally empty shell has one too.", "Energies are from the Fermi level, and states are counted down to −12 eV, or −17 for In 5s, In 5p, Sn 5s, Sn 5p, Sb 5s and Sb 5p. A shell may have gaps between its marks, so its centre is a mean and needn't be a level. Weight in a distant band can pull a mark far out, and the centre too.", "Densities of states are of both spins, and are converged to about 5%, except beside narrow peaks and in dips. Those at the Fermi level are averaged over about 0.1 eV, so beside a steep edge they take in its tail.", "The rest of the states lies in shells that aren't named, such as most elements' outer s, or in no orbital, as between the atoms. Most metals' empty p shells aren't projected on, so their neighbours' counts and shares take in part of that weight.", "These states are calculated without spin–orbit coupling, which would split Au 5d, In 5p, Sb 5p and Sn 5p."], "structure": {"cell": {"a": 6.075, "b": 5.618, "c": 16.135, "beta": 94.81}, "sites": [["Au", "2a", 0, 0, 0], ["Au", "4i", 0.111, 0, 0.423], ["Au", "8j", 0.2144, 0.2497, 0.8588], ["In", "4i", 0.0622, 0, 0.2577], ["Sn", "2b", 0, 0.5, 0], ["Sb", "4i", 0.3828, 0, 0.5763]], "relaxed_in": "r²SCAN", "starting_structure": "a calculated one from the Alexandria database"}, "values": {"filled_shells": {"Au 5d": {"electrons_per_atom": 9.7, "centre_eV": -4.75, "lower_mark_eV": -6.2, "upper_mark_eV": -3.2}, "In 5s": {"electrons_per_atom": 1.5, "centre_eV": -5.45, "lower_mark_eV": -7.9, "upper_mark_eV": -1.2}, "In 5p": {"electrons_per_atom": 1.9, "centre_eV": -3.38, "lower_mark_eV": -7.2, "upper_mark_eV": -0.6}, "Sn 5s": {"electrons_per_atom": 1.7, "centre_eV": -7.24, "lower_mark_eV": -10.1, "upper_mark_eV": -1.5}, "Sn 5p": {"electrons_per_atom": 2.8, "centre_eV": -4.07, "lower_mark_eV": -7.2, "upper_mark_eV": -0.5}, "Sb 5s": {"electrons_per_atom": 1.8, "centre_eV": -9.19, "lower_mark_eV": -11.5, "upper_mark_eV": -3.1}, "Sb 5p": {"electrons_per_atom": 3.3, "centre_eV": -3.32, "lower_mark_eV": -6.9, "upper_mark_eV": -0.6}}, "states_at_the_fermi_level_per_eV_per_atom": 0.31, "mean_states_per_eV_per_atom_in_ranges_from_the_fermi_level": {"−1.5 to 0 eV": 0.38, "−0.3 to 0 eV": 0.3, "0 to 0.3 eV": 0.38, "0 to 1.5 eV": 0.37}, "shares_at_the_fermi_level_percent": {"Sb 5p": 22, "In 5p": 17, "Sn 5p": 16, "Au 5d": 16, "In 5s": 5, "Sn 5s": 2, "Sb 5s": 2, "the rest": 21}, "states_at_the_fermi_level_per_eV_per_atom_of_its_element": {"Au 5d": 0.084, "In 5s": 0.089, "In 5p": 0.31, "Sn 5s": 0.084, "Sn 5p": 0.61, "Sb 5s": 0.033, "Sb 5p": 0.41}}, "ground_state": {"method": "r²SCAN", "program": "our DFT code", "energy_above_hull_meV_per_atom": 104, "magnetic_order": "none"}, "notes_on_the_results": {"notes": ["Within 1.5 eV of the Fermi level the density of states, per eV and atom and averaged over about 0.1 eV, is highest (0.43) at the upper end of that range. Within 1.5 eV of the Fermi level it is lowest (0.29) at −0.15 eV."]}, "run_times": {"this_property": ["Our DFT code, r²SCAN single point with density of states (12 atoms, 243 k-points, 1,024-point k-mesh for the density of states): 91 s on 16 vCPUs (Intel Xeon)."]}}